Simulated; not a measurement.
{"material": "Ga0.75Sc0.25N with Lu on 12.5% of the cation sites, stress-free", "wanted": "its permittivity, stiffness and piezoelectric constants", "series": ["Wurtzites with 6 Lu on cation sites, in a cell of 48 formula units, stress-free: the host changes", "Ga0.75Sc0.25N with 6 X on cation sites, in a cell of 48 formula units, stress-free: the element X changes", "Ga0.75Sc0.25N with n Lu on cation sites, in a cell of 48 formula units, stress-free: the number n changes"], "method": "Plane-wave PAW DFT in our DFT code, at 0 K, in a neutral periodic cell of 48 formula units, Ga30Sc12Lu6N48, with a smooth cutoff centred at 570 eV (510 in HSE06). Structures were searched with the learned potential PET-MAD, and relaxed on the forces of r²SCAN+rVV10. The cations are in one fixed quasi-random arrangement. The cell's a and c are relaxed, and it keeps its hexagonal shape. Values in r²SCAN, PBEsol, LDA and HSE06 are each relaxed again in that functional, on its own lattice. Gaps are between the last filled and the first empty level on four k-points that include Γ, after a search for lower electronic states. Optical permittivities and Born charges are by perturbation theory, on k-points that our DFT code refines. The ions' harmonic response, the stiffness and the Berry phases are by finite differences on a shifted 2×2×2 k-mesh, and in HSE06 on those four points.", "definitions": "Permittivities are relative and at fixed strain, stiffnesses are at fixed field, and piezoelectric constants are the proper ones. All are those of one domain, with no part from moving walls, hopping defects or a change of phase. Axis 3 is c, from a cation to the anion that it bonds along c, and the tensors are averaged about it. d33f = e33/C33 and e31f = e31 − e33·C13/C33 are a clamped film's, kt² = e33²/(e33² + ε₀·ε33·C33), and the sound speed is the longitudinal one at open circuit. The effective polar frequency is that at which one vibration with all the Born charges' strength would give the ions' part of the permittivity. The shifts are means along axis 3, for a field or a strain along it, and linearity is tested only there. Coordinations are Hoppe's effective ones.", "known_errors": ["Mean errors of r²SCAN+rVV10 against measurements at room temperature, with marks that were set beforehand: undoped wurtzites' stiffness, 5% on 15 values (mark 10%); undoped wurtzites' piezoelectric constants, 17% on 6 values (mark 20%); undoped wurtzites' static permittivity, 8% on 5 values (mark 15%); d33 in wurtzite alloys other than AlScN, 57% on 4 values (mark 30%), which misses; their gain in d33, 37% on 6 changes with doping (mark 50%); wurtzites' optical permittivity, 12% on 11 values (mark 10%) and 37% on 5 changes with doping (mark 50%), which misses.", "For GaN alone, the sizes were off by these amounts: static permittivity +0 to +1% (2 values); stiffness −2 to +5% (5 values); optical permittivity +1% (1 value).", "Most alloys' measured values are films' or resonators', and laboratories differ by up to about half, so that error may not all be the method's. Strained films, GaN's piezoelectric constants and hosts other than AlN, GaN and ZnO weren't checked against measurements.", "Against denser k-meshes, in three alloys, the semilocal permittivities, stiffnesses and e33 moved by 0.2% at most, and the shears' e by under 2%.", "In 8 polar cells VASP, along our DFT code's patterns of shifts, differed on average by 12.6% in the ions' part of ε33, 1.2% in e33 and 0.3% in C33.", "In 12 nitride alloys, the standard deviation between two or three quasi-random arrangements was 0 to 8% in e33, 1 to 12% in d33f and 0 to 5% in ε33."], "phases": {"wurtzite": {"static_permittivity_33": {"r²SCAN+rVV10": 14.38, "r²SCAN": 14.33, "PBEsol": 15.19, "LDA": 14.89, "HSE06": 13.87}, "static_permittivity_11": {"r²SCAN+rVV10": 10.7, "r²SCAN": 10.77, "PBEsol": 11.31, "LDA": 11.02, "HSE06": 10.36}, "optical_permittivity_33": {"r²SCAN+rVV10": 6.02, "r²SCAN": 5.99, "PBEsol": 6.58, "LDA": 6.49, "HSE06": 5.58}, "optical_permittivity_11": {"r²SCAN+rVV10": 5.81, "r²SCAN": 5.79, "PBEsol": 6.31, "LDA": 6.24, "HSE06": 5.4}, "e33_C_per_m2": {"r²SCAN+rVV10": 2.23, "r²SCAN": 2.1, "PBEsol": 2.22, "LDA": 2.37, "HSE06": 2.11}, "e31_C_per_m2": {"r²SCAN+rVV10": -0.63, "r²SCAN": -0.59, "PBEsol": -0.61, "LDA": -0.65, "HSE06": -0.59}, "e15_C_per_m2": {"r²SCAN+rVV10": -0.23, "r²SCAN": -0.21, "PBEsol": -0.23, "LDA": -0.25, "HSE06": -0.22}, "d33_pm_per_V": {"r²SCAN+rVV10": 21.3, "r²SCAN": 19.2, "PBEsol": 23.0, "LDA": 24.5, "HSE06": 19.0}, "d31_pm_per_V": {"r²SCAN+rVV10": -8.0, "r²SCAN": -7.2, "PBEsol": -8.6, "LDA": -9.1, "HSE06": -7.1}, "d15_pm_per_V": {"r²SCAN+rVV10": -3.0, "r²SCAN": -2.7, "PBEsol": -3.1, "LDA": -3.2, "HSE06": -2.7}, "d33f_pm_per_V": {"r²SCAN+rVV10": 11.24, "r²SCAN": 10.45, "PBEsol": 11.91, "LDA": 12.26, "HSE06": 10.44}, "e31f_C_per_m2": {"r²SCAN+rVV10": -2.04, "r²SCAN": -1.86, "PBEsol": -2.04, "LDA": -2.25, "HSE06": -1.87}, "thickness_coupling_kt2_percent": {"r²SCAN+rVV10": 16.4, "r²SCAN": 14.7, "PBEsol": 16.4, "LDA": 18.1, "HSE06": 15.2}, "C33_GPa": {"r²SCAN+rVV10": 198, "r²SCAN": 201, "PBEsol": 186, "LDA": 194, "HSE06": 202}, "C11_GPa": {"r²SCAN+rVV10": 268, "r²SCAN": 266, "PBEsol": 256, "LDA": 271, "HSE06": 272}, "C12_GPa": {"r²SCAN+rVV10": 145, "r²SCAN": 139, "PBEsol": 138, "LDA": 150, "HSE06": 139}, "C13_GPa": {"r²SCAN+rVV10": 125, "r²SCAN": 122, "PBEsol": 120, "LDA": 130, "HSE06": 122}, "C44_GPa": {"r²SCAN+rVV10": 78, "r²SCAN": 78, "PBEsol": 73, "LDA": 77, "HSE06": 81}, "sound_speed_along_c_km_per_s": {"r²SCAN+rVV10": 6.29, "r²SCAN": 6.28, "PBEsol": 6.1, "LDA": 6.19, "HSE06": 6.33}, "gap_eV": {"r²SCAN+rVV10": 2.71, "r²SCAN": 2.73, "PBEsol": 2.28, "LDA": 2.45, "HSE06": 3.48}, "lattice_constants_A": {"r²SCAN+rVV10": [3.346, 5.177], "r²SCAN": [3.351, 5.2], "PBEsol": [3.346, 5.178], "LDA": [3.317, 5.122], "HSE06": [3.353, 5.198]}, "what_explains_them_in_r²SCAN+rVV10": {"c_over_a": 1.547, "mean_u": 0.3918, "least_and_most_buckling_of_a_column_A": [0.4, 0.65], "volume_per_cation_site_A3": 25.1, "density_g_per_cm3": 6.0, "by_element": {"Ga": {"coordination": 4.0, "bond_A": 1.963, "bader_charge_e": 1.63, "born_charge_11_33_e": [2.72, 2.82], "shift_against_N_pm_per_MV_per_cm": 0.3, "shift_against_N_pm_per_percent_of_strain": 0.84}, "Lu": {"coordination": 4.0, "bond_A": 2.164, "bader_charge_e": 1.95, "born_charge_11_33_e": [2.83, 3.27], "shift_against_N_pm_per_MV_per_cm": 0.52, "shift_against_N_pm_per_percent_of_strain": 2.95}, "Sc": {"coordination": 4.0, "bond_A": 2.087, "bader_charge_e": 1.89, "born_charge_11_33_e": [3.04, 3.36], "shift_against_N_pm_per_MV_per_cm": 0.49, "shift_against_N_pm_per_percent_of_strain": 2.49}, "N": {"coordination": 3.8, "bond_A": 2.005, "bader_charge_e": -1.74, "born_charge_11_33_e": [-2.82, -3.01]}}, "largest_shear_stress_that_the_held_shape_leaves_GPa": 0.4, "effective_polar_frequency_11_33_per_cm": [527, 431], "ions'_part_of_the_permittivity_33": {"linear": 8.36, "between fields of ±1 MV/cm": 8.36}, "with_the_ions_clamped": {"e33_C_per_m2": -0.81, "C33_GPa": 345}, "ions'_part_of_e33_C_per_m2": {"linear": 3.04, "between strains of ±0.5%": 3.03}}}}, "changes": {"from": "GaN with Sc on 25% of the cation sites, stress-free", "the wurtzite phase's static permittivity along c": {"r²SCAN+rVV10": 1.88, "r²SCAN": 1.76, "PBEsol": 1.98, "LDA": 2.07, "HSE06": 1.74, "methods_agree_on_the_sign": "yes"}, "the wurtzite phase's e33, in C/m²": {"r²SCAN+rVV10": 0.71, "r²SCAN": 0.67, "PBEsol": 0.74, "LDA": 0.79, "HSE06": 0.66, "methods_agree_on_the_sign": "yes"}, "the wurtzite phase's d33 with its plane clamped, in pm/V": {"r²SCAN+rVV10": 5.6, "r²SCAN": 5.15, "PBEsol": 6.13, "LDA": 6.39, "HSE06": 5.11, "methods_agree_on_the_sign": "yes"}, "the wurtzite phase's thickness coupling kt², in %": {"r²SCAN+rVV10": 9.2, "r²SCAN": 8.3, "PBEsol": 9.6, "LDA": 10.6, "HSE06": 8.5, "methods_agree_on_the_sign": "yes"}, "the wurtzite phase's C33, in GPa": {"r²SCAN+rVV10": -71, "r²SCAN": -69, "PBEsol": -70, "LDA": -75, "HSE06": -71, "methods_agree_on_the_sign": "yes"}}, "r²SCAN+rVV10_structure_of_the_wurtzite_phase": {"cell_A": [[10.038, 0.0, 0.0], [0.0, 11.591, 0.0], [0.0, 0.0, 10.354]], "fractional_positions": {"Ga": "0.0014 0.0025 0.0022; 0.1647 0.2480 0.0103; 0.9943 0.1599 0.2493; 0.1667 0.4124 0.2502; 0.9916 0.0009 0.5026; 0.9982 0.1575 0.7556; 0.0003 0.4900 0.0064; 0.1592 0.9210 0.2560; 0.0031 0.5084 0.5028; 0.1600 0.7551 0.5108; 0.9925 0.6719 0.7603; 0.1616 0.9202 0.7489; 0.3400 0.1674 0.2592; 0.5044 0.4085 0.2595; 0.5108 0.2443 0.5052; 0.3343 0.4982 0.0136; 0.4979 0.7565 0.9994; 0.5076 0.9217 0.2551; 0.5044 0.7532 0.5036; 0.5015 0.9164 0.7490; 0.8394 0.2447 0.0021; 0.6662 0.1634 0.2538; 0.6703 0.0028 0.5054; 0.8300 0.2374 0.5031; 0.6734 0.1591 0.7522; 0.8324 0.7584 0.0049; 0.8308 0.9280 0.2524; 0.6644 0.5007 0.5074; 0.6698 0.6800 0.7585; 0.8379 0.9178 0.7551", "Lu": "0.1605 0.2473 0.4861; 0.1689 0.4175 0.7549; 0.0030 0.6686 0.2360; 0.8379 0.4110 0.7293; 0.6688 0.5005 0.9866; 0.8276 0.7523 0.4987", "Sc": "0.1641 0.7532 0.9819; 0.3269 0.9994 0.0102; 0.4982 0.2501 0.9974; 0.3367 0.9896 0.4841; 0.3312 0.1572 0.7429; 0.4983 0.4161 0.7363; 0.3330 0.6791 0.2447; 0.3362 0.5078 0.4804; 0.3401 0.6717 0.7420; 0.6697 0.9982 0.9931; 0.8316 0.4060 0.2595; 0.6582 0.6680 0.2410", "N": "0.9997 0.0008 0.1909; 0.1674 0.2440 0.2063; 0.9818 0.1569 0.4348; 0.1575 0.4275 0.4400; 0.9982 0.9978 0.6919; 0.1544 0.2395 0.6935; 0.0026 0.1653 0.9470; 0.1702 0.4155 0.9657; 0.0034 0.4848 0.1937; 0.1724 0.7691 0.1802; 0.0101 0.6667 0.4446; 0.1474 0.9142 0.4442; 0.0051 0.5196 0.6901; 0.1552 0.7559 0.7067; 0.9859 0.6576 0.9560; 0.1575 0.9261 0.9364; 0.3332 0.0020 0.2186; 0.5018 0.2472 0.2012; 0.3507 0.1659 0.4496; 0.5123 0.4072 0.4524; 0.3328 0.9845 0.6879; 0.5125 0.2389 0.6952; 0.3230 0.1678 0.9466; 0.4833 0.4180 0.9370; 0.3376 0.4932 0.2102; 0.4978 0.7669 0.1868; 0.3309 0.6894 0.4516; 0.5205 0.9115 0.4426; 0.3362 0.5060 0.6776; 0.5147 0.7583 0.6914; 0.3421 0.6602 0.9495; 0.4933 0.9144 0.9374; 0.6649 0.0046 0.1944; 0.8316 0.2363 0.1916; 0.6674 0.1639 0.4434; 0.8335 0.4143 0.4690; 0.6691 0.9960 0.6984; 0.8359 0.2254 0.6884; 0.6769 0.1705 0.9398; 0.8498 0.4036 0.9420; 0.6609 0.4912 0.1957; 0.8249 0.7667 0.1972; 0.6496 0.6557 0.4408; 0.8300 0.9308 0.4401; 0.6635 0.5180 0.7039; 0.8344 0.7556 0.7076; 0.6667 0.6862 0.9496; 0.8469 0.9162 0.9432"}}, "run_times": ["one phase's search with PET-MAD, and its r²SCAN+rVV10 relaxations in our DFT code, 2 runs (96 atoms): 175 to 177 s each on 8 vCPUs (AMD EPYC).", "r²SCAN+rVV10 relaxations and responses to fields and strains, for 1 phase, in our DFT code (96 atoms): 154 s on one H200.", "the phases relaxed again in r²SCAN, in our DFT code, with steps from PET-MAD (96 atoms): 94 s on 8 vCPUs (AMD EPYC).", "r²SCAN relaxations and responses to fields and strains, for 1 phase, in our DFT code (96 atoms): 90 s on one H200.", "the phases relaxed again in PBEsol, in our DFT code, with steps from PET-MAD (96 atoms): 58 s on 8 vCPUs (AMD EPYC).", "PBEsol relaxations and responses to fields and strains, for 1 phase, in our DFT code (96 atoms): 94 s on one H200.", "the phases relaxed again in LDA, in our DFT code, with steps from PET-MAD (96 atoms): 66 s on 8 vCPUs (AMD EPYC).", "LDA relaxations and responses to fields and strains, for 1 phase, in our DFT code (96 atoms): 86 s on one H200.", "HSE06 relaxations and responses to fields and strains, for 1 phase, in our DFT code (96 atoms): 244 s on one H200."]}